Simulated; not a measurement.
{"formula": "MgFe2PdO6", "space_group": "R3", "property": "barrier to an ion's migration", "of": {"ion": "O", "charge": -2, "mechanism": "vacancy", "path": "the easiest"}, "method": {"name": "r²SCAN+U (U = 2.5 eV on Fe) in a supercell, on paths from nudged elastic bands in the learned potential PET-OMat", "program": "The DFT code, with UPET 0.3.1 and ASE 3.30 for the paths", "known_error": "For doubly charged ions in magnets we have compared only two barriers with measurements, and r²SCAN+U was within the measured range for Co in CoO, and 0.4 eV above it for Ni in NiO, where half of that came from a saddle that ended in a higher electronic state."}, "notes": ["The barrier is the least energy, above the lowest form of one isolated vacancy, at which the hops that were found join into an endless path. The energy to make the vacancy, its binding to other defects, and zero-point motion are left out.", "The supercell has 80 atoms and repeats every 10.2 Å, with the crystal's lattice held. The vacancy is made by removing O²⁻, against a uniform background charge, so no polaron goes with it.", "The potential's own figures come from structures that the learned potential PET-OMat relaxed and DFT didn't. The potential was trained on PBE, and has no notion of charge.", "The limiting hop is that of DFT's path, and needn't be the one that sets the potential's own barrier.", "An element's sites are numbered in the order in which the structure lists them.", "The search follows a limited number of forms and hops, and can miss a lower path.", "Fixed settings of the search for hops, unless a run says otherwise: BFGS relaxes the defect's forms to 0.015 eV/Å or for 150 steps, whichever comes first. Each hop is first relaxed halfway along, in up to 5 of the roomiest ways past the atoms in between. Only hops that may bear on a barrier, and a few more, get a band, by one of those ways. Another way gets one only if its middle lies below that band's top, so a lower way can be missed. A band starts with 5 to 9 images between its ends, and has springs of 1 eV/Å² and the improved tangent. FIRE moves it to 0.3 eV/Å or for 25 steps, and then, with its top image climbing and looser limits for the others, to 0.04 eV/Å or for 80 steps. A band that passes a resting place is split there. A top image that hasn't settled is then moved on its own, by BFGS. A hop is given up if its ends relax to other places, if over 0.12 eV/Å is left on its top image, or if an atom jumps over 2.2 Å between images. In a larger cell BFGS relaxes each form and saddle to 0.01 eV/Å or for 110 steps, with a saddle kept from moving along its unstable mode, or along its band if none is found. It counts as lost there if its fastest atom's distance to one of its 4 nearest neighbours changes by over 0.3 Å. Any band still running 120 minutes into the search is stopped, and so is any relaxation at 180 minutes.", "Fixed settings of the denser bands in PET-OMat: up to 12 hops that still have no saddle, and may decide the easiest path or the barrier that was asked for, get such bands from two starts, and keep the lower. Those have 7 to 35 images between their ends, whatever number the run has set, and springs of 5 eV/Å². FIRE moves them whole for up to 250 steps, and only then do their top images climb, by BFGS. They are given up 220 minutes into the search, and in this potential the search's other two limits on time are 180 minutes longer than usual.", "Fixed settings of DFT's correction of a hop: it takes up to 10 quasi-Newton steps, which start from the potential's force constants and move no atom over 0.2 Å. They end once the next is predicted to change the energy by under 0.02 eV, or 0.06 after the last that is allowed, and that change is added. A saddle whose first forces reach 0.15 eV/Å (rms) is also tested by a step off it, if any step is left.", "The remaining notes are on the crystal's structure and ground state.", "In our tests on oxides, the gap in r²SCAN with a U missed measured ones by 0.5 eV on average, and was about as often too wide as too narrow.", "r²SCAN+U can choose the wrong magnetic order, or give one to a crystal that really has none."], "caution": "Some of these results are doubtful; see the notes after them.", "values": {"barrier_eV": 1.18, "path_crosses_the_crystal": "in the ab plane", "hops_calculated_in_DFT": [{"between": "O1 and O1", "length_Å": 2.71, "direction": "along ⟨1 −1 0⟩", "saddle_above_the_lowest_form_eV": 0.9}, {"between": "O2 and O2", "length_Å": 2.65, "direction": "along ⟨1 −1 0⟩", "saddle_above_the_lowest_form_eV": 0.98}, {"between": "O1 and O2", "length_Å": 2.96, "saddle_above_the_lowest_form_eV": 1.18}, {"between": "O1 and O2", "length_Å": 2.89, "direction": "along ⟨2 0 −1⟩", "saddle_above_the_lowest_form_eV": 1.22}, {"between": "O1 and O2", "length_Å": 2.88, "direction": "along ⟨201⟩", "saddle_above_the_lowest_form_eV": 1.37}, {"between": "O1 and O2", "length_Å": 2.9, "saddle_above_the_lowest_form_eV": 1.42}], "energy_above_the_lowest_form_eV": {"O1": 0.0, "O2": 0.02}, "neighbours_of_the_moving_ion": {"at_the_limiting_saddle": "1 Mg at 1.98 Å and 1 Fe at 1.99 Å", "nearest_other_atom_there": "Pd at 2.43 Å", "nearest_Mg_there_had_they_not_moved": "1.88 Å", "nearest_Mg_when_it_is_on_its_lattice_site": "1 at 2.02 Å"}, "by_the_learned_potential_alone": {"barrier_without_size_correction_eV": 1.27, "energies_along_the_limiting_hop_without_size_correction_eV": [0.02, 0.29, 0.72, 1.26, 0.93, 0.34, 0.0], "limiting_hop_bows_by_Å": 0.4}}, "structure": {"cell": {"a": 5.089, "c": 13.796}, "sites": [["Mg", "3a", 0, 0, 0], ["Fe", "3a", 0, 0, 0.2067], ["Fe", "3a", 0, 0, 0.493], ["Pd", "3a", 0, 0, 0.6968], ["O", "9b", 0.03, 0.3561, 0.7712], ["O", "9b", 0.0375, 0.6759, 0.2694]], "relaxed_in": "r²SCAN+U (U = 2.5 eV on Fe)", "starting_structure": "a calculated one, made by putting other elements into a structure from the Materials Project or the Crystallography Open Database and relaxing it with the learned potential PET-OMat"}, "ground_state": {"method": "r²SCAN+U", "program": "dft", "energy_above_hull_meV_per_atom": 34, "magnetic_order": "antiferromagnetic"}, "notes_on_the_results": {"notes": ["As the potential relaxes it in this supercell, without DFT, the vacancy is lowest at O2. It is 0.02 eV higher at O1.", "The potential's figures are counted from its own lowest form, which it puts 0.02 eV below the one that is lowest in r²SCAN+U.", "The barrier isn't corrected for the strain between the defect and its periodic copies, which is often worth 0.1 eV. The potential's correction, from a cell of 320 atoms (14.9 Å), wasn't applied, since the potential misses r²SCAN+U's energy for a form or saddle here by over 0.2 eV. The potential's own barrier is about the same in both cells, at 1.27 and 1.30 eV. By a sum over point charges, the charge's interaction with its copies makes the barrier too high by about 0.5 eV divided by the static permittivity, which wasn't calculated.", "The supercell's net moment is 0.0 μB with the vacancy at rest, and 0.0 at the saddle. Each was started from one pattern of spins, and other states of the spins or orbitals, which weren't searched, could shift the barrier.", "On the potential's vacancy and saddle, r²SCAN+U found forces of 0.27 eV/Å (rms). Relaxing them in r²SCAN+U moved atoms by up to 0.17 Å. That took 3 steps for the vacancy and 2 steps for the saddle.", "Of 15 candidate hops, the potential has a finished band for 9. With no correction for the cell's size, it has the limiting hop's top at 1.26 eV. The lowest hops that this calculation left to the potential are one from O1 to O2, of 2.76 Å, with its top at 1.77 eV; one from O2 to O2, of 3.04 Å in the ab plane, at 1.91 eV; one from O1 to O1, of 3.11 Å in the ab plane, at 2.07 eV. Those with no finished band include one from O1 to O1, of 3.01 Å in the ab plane, whose roughly relaxed middle lies at 2.16 eV.", "Joining hops into one network in all three directions takes 1.39 eV with a size correction, by a calculation that rests partly on structures which only the potential relaxed.", "To the potential this lattice is squeezed, with a mean pressure of 5.6 GPa, which can shift its own values. PET-OMat learned the oxides and fluorides of Fe with a Hubbard U. PET-OMat takes no spins as input, and learned mostly from parallel ones.", "In the supercell the potential has 1.26 eV for the saddle that limits its own easiest path, and on the same structures, with no atom moved, a second potential, MACE-MPA-0, has 0.95 eV."]}, "run_times": {"this_property": ["The learned potential PET-OMat, relaxations and nudged elastic bands for a vacancy's hops, then single points of the smaller cell in MACE-MPA-0 (79 atoms, at least 9 paths, minima and saddles relaxed again with 319 atoms): 4.2 min on 16 vCPUs (Intel Xeon).", "The learned potential PET-OMat, finite-difference Hessian to precondition DFT's steps, 8 runs (79 atoms): 43 to 81 s each on 4 vCPUs, summing to 9.9 min.", "r²SCAN+U single point, 39 runs (79 atoms, 1 k-point, spin-polarised, charged cell): 33 s to 4.0 min each on 4 vCPUs (Intel Xeon), summing to 41 min.", "Together these used 4.5 vCPU-hours."]}}